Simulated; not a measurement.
{"formula": "Rh2BiSb", "space_group": "P2_1/c", "property": "band gap", "method": {"name": "HSE06, without phonons or spin–orbit coupling, but for the values that name the coupling", "program": "dft", "known_error": "In our tests HSE06 closed several narrow gaps, of up to 0.3 eV, and an optical one of 0.75 eV. A zero can also be false where the real crystal has a lower symmetry."}, "values": {"band_gap_eV": 0.0, "band_gap_with_spin_orbit_eV": 0.0}, "structure": {"cell": {"a": 8.092, "b": 6.997, "c": 5.665, "beta": 90.02}, "sites": [["Rh", "4e", 0.1097, 0.2347, 0.0037], ["Rh", "4e", 0.3593, 0.7378, 0.4946], ["Bi", "4e", 0.3746, 0.0878, 0.2644], ["Sb", "4e", 0.1248, 0.5776, 0.2309]], "relaxed_in": "r²SCAN", "starting_structure": "a calculated one from the Alexandria database"}, "ground_state": {"method": "r²SCAN", "program": "dft", "energy_above_hull_meV_per_atom": 2, "band_gap_eV": 0.0, "band_gap_with_spin_orbit_eV": 0.0, "magnetic_order": "none"}, "notes_on_the_results": {"notes": ["When HSE06 is made self-consistent with spin–orbit coupling, there is still no gap."]}, "run_times": {"this_property": ["HSE06 single point with band energies (16 atoms, 54 k-points, bands at 14 k-points): 3.0 min on 16 vCPUs (Intel Xeon).", "r²SCAN+SOC single point with band energies (16 atoms, 80 k-points, with a search for the band edges over many further k-points): 3.8 min on 16 vCPUs (Intel Xeon).", "HSE06+SOC single point with band energies (16 atoms, 54 k-points, bands at 5 k-points): 27 min on 8 vCPUs (Intel Xeon).", "Together these used 5.5 vCPU-hours."]}}